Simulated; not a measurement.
{"formula": "Ba3CeSn2O9", "space_group": "P-3m1", "property": "orbital make-up of the electronic states", "method": {"name": "r²SCAN, with Löwdin's projections of the states", "program": "our DFT code", "known_error": "In our tests on 61 crystals, our DFT code and VASP agreed within 0.05 eV on a centre and 1 point on a share nine times in ten, but another choice of orbitals often changes a share by 10 to 60% of itself, and typically moves a centre by 0.1 eV, or by 0.3 for an early metal's d and 0.7 for a metal's p."}, "notes": ["Our DFT code projects the states on free atoms' orbitals, made orthogonal by Löwdin's method, and our own script averages over energy, so counts and shares are approximate.", "A shell's centre is the mean energy of the middle 80% of its filled states, over all its element's atoms, and its marks are the means around their 10% and 90% points. Its count includes its share of the bonds, so a formally empty shell has one too.", "What a shell has below the lowest energy that is counted, as in the 2s bands of N, O and F, is left out, so its count can be short.", "Energies are from the valence-band top, and states are counted down to −12 eV, or −17 for Ba 5p and Sn 5s. A shell may have gaps between its marks, so its centre is a mean and needn't be a level. Weight in a distant band can pull a mark far out, and the centre too.", "The shares of the highest filled and the lowest empty state are means over any states that are degenerate with them. Those within 0.3 eV can differ, since a flatter band nearby can outweigh that state.", "The rest of the states lies in shells that aren't named, such as most elements' outer s, or in no orbital, as between the atoms. Most metals' empty p shells aren't projected on, so their neighbours' counts and shares take in part of that weight.", "The empty d shell of Ba is projected on for the shares, and not for the counts.", "The d shells of Ba and Ce are wide enough to take in part of the neighbours' states, so their weight in the filled states can be too high.", "These states are calculated without spin–orbit coupling, which would split Ba 5p, Ce 4f and Sn 5p.", "The remaining notes are on the crystal's structure and ground state.", "The gap in r²SCAN is typically 20 to 30% too narrow, by our tests."], "structure": {"cell": {"a": 5.977, "c": 7.363}, "sites": [["Ba", "1a", 0, 0, 0], ["Ba", "2d", "1/3", "2/3", 0.3253], ["Ce", "1b", 0, 0, 0.5], ["Sn", "2d", "1/3", "2/3", 0.8406], ["O", "3e", 0.5, 0, 0], ["O", "6i", 0.1724, 0.8276, 0.6777]], "relaxed_in": "r²SCAN", "starting_structure": "a calculated one from the Alexandria database"}, "values": {"filled_shells": {"Ba 5p": {"electrons_per_atom": 5.9, "centre_eV": -10.64, "lower_mark_eV": -10.9, "upper_mark_eV": -10.1}, "Ce 5d": {"electrons_per_atom": 1.6, "centre_eV": -2.46, "lower_mark_eV": -6.3, "upper_mark_eV": -1.3}, "Ce 4f": {"electrons_per_atom": 0.9, "centre_eV": -1.15, "lower_mark_eV": -2.6, "upper_mark_eV": -0.4}, "Sn 5s": {"electrons_per_atom": 0.7, "centre_eV": -6.04, "lower_mark_eV": -9.7, "upper_mark_eV": -4.0}, "Sn 5p": {"electrons_per_atom": 0.9, "centre_eV": -3.35, "lower_mark_eV": -5.6, "upper_mark_eV": -1.7}, "O 2p": {"electrons_per_atom": 5.1, "centre_eV": -1.51, "lower_mark_eV": -3.9, "upper_mark_eV": -0.4}}, "shares_within_0.3_eV_of_the_valence_band_top_percent": {"O 2p": 94, "Ba 5d": 1, "Ce 4f": 1, "the rest": 4}, "shares_within_0.3_eV_of_the_conduction_band_bottom_percent": {"Ce 4f": 97, "O 2p": 1, "Ba 5d": 1}, "shares_of_the_highest_filled_state_percent": {"O 2p": 99, "the rest": 1}, "shares_of_the_lowest_empty_state_percent": {"Ce 4f": 99, "Ba 5d": 1}}, "ground_state": {"method": "r²SCAN", "program": "our DFT code", "energy_above_hull_meV_per_atom": 1, "magnetic_order": "none"}, "notes_on_the_results": {"notes": ["The highest energy at which Ba 5p holds most of the states is −10.33 eV, and the next band begins 3.05 eV above that."]}, "run_times": {"this_property": ["Our DFT code, r²SCAN single point with density of states, 2 runs (15 atoms, 100 k-points, 968-point k-mesh for the density of states): 24 s each on 16 vCPUs (Intel Xeon).", "Of these, the runs added for the analysis of the shells (methods run: r²SCAN) used 6.4 vCPU-minutes.", "Of these, the runs added for the analysis of the band edges (methods run: r²SCAN) used 6.4 vCPU-minutes.", "A calculation may also rest on runs that weren't added for it."]}}